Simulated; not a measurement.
{"formula": "Sr3Ag11", "space_group": "Immm", "property": "electric field gradients and quadrupole couplings", "method": {"name": "r²SCAN", "program": "dft", "known_error": "In our tests on 74 crystals, 83 quadrupole couplings of various elements lay typically 10% from the measured ones, and within 25% four times in five, though small ones can be far off."}, "notes": ["The gradients are for atoms at rest. Vzz is the tensor's principal value of largest size. A coupling is the size of eQVzz/h, for the isotope's tabulated quadrupole moment Q (Stone, IAEA, INDC(NDS)-0833, 2021). A site's number counts its element's sites in the structure's order."], "caution": "Some of these results are doubtful; see the notes after them.", "structure": {"cell": {"a": 4.66, "b": 9.881, "c": 13.8}, "sites": [["Sr", "2a", 0, 0, 0], ["Sr", "4i", 0, 0, 0.3071], ["Ag", "2d", 0.5, 0, 0.5], ["Ag", "4h", 0, 0.205, 0.5], ["Ag", "8l", 0, 0.2787, 0.1231], ["Ag", "8l", 0, 0.3575, 0.3252]], "relaxed_in": "r²SCAN", "starting_structure": "a calculated one from the Open Quantum Materials Database"}, "values": {"sites": {"Sr1": {"Vzz_1e21_V_per_m2": 1.66, "asymmetry": 0.96, "Vzz_axis": "along a", "isotope": "87Sr", "quadrupole_coupling_size_MHz": 12.3, "highest_NQR_line_MHz": 1.89}, "Sr2": {"Vzz_1e21_V_per_m2": 1.15, "asymmetry": 0.54, "Vzz_axis": "along c", "isotope": "87Sr", "quadrupole_coupling_size_MHz": 8.45, "highest_NQR_line_MHz": 1.37}, "Ag1": {"Vzz_1e21_V_per_m2": -7.05, "asymmetry": 0.17}, "Ag2": {"Vzz_1e21_V_per_m2": 5.13, "asymmetry": 0.48}, "Ag3": {"Vzz_1e21_V_per_m2": 8.03, "asymmetry": 0.11}, "Ag4": {"Vzz_1e21_V_per_m2": -2.55, "asymmetry": 0.3}}}, "ground_state": {"method": "r²SCAN", "program": "dft", "energy_above_hull_meV_per_atom": 22, "magnetic_order": "none"}, "notes_on_the_results": {"notes": ["At Sr1, a coarser mesh of k-points changes the gradient by 10%.", "At Sr2, a coarser mesh of k-points changes the gradient by 13%.", "At Ag1, Ag2, Ag3 and Ag4, a coarser mesh of k-points may change the gradient by up to a quarter, or by 0.04 × 10²¹ V/m² where it is small.", "Where the asymmetry is near 1, Vzz's sign and axis say little."]}, "run_times": {"this_property": ["r²SCAN single point with electric field gradients, 2 runs (14 atoms): 13 s (288 k-points) and 22 s (675 k-points) on 16 vCPUs (AMD EPYC)."]}}